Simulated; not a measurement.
{"formula": "Sr2V3O9", "space_group": "Cc", "property": "magnetic ground state among collinear orders", "method": {"name": "r²SCAN+U (U = 1 eV on V)", "program": "dft", "known_error": "On oxides and halides with a U in our tests, it told rightly whether a magnet has a net moment or is an antiferromagnet in 158 of 184, missed measured ordered moments by 0.3 μB on average, and gave an order to 10 of 11 that really have none. Its competing phases and elements may have used one too. Put on one zero, their energies agreed within 0.13 meV per atom in nine of ten, but about one magnetic run in fifty ended in another state."}, "notes": ["The moments are spins alone, and a site's is that within a sphere whose radius is about 0.4 of its atom's shortest bond.", "A label such as V3 counts that element's sites, in the structure's order.", "A U can give moments to a compound with one d electron that really has none, as it does the metal SrVO₃, and VO₂, whose ions really pair."], "caution": "Some of these results are doubtful; see the notes after them.", "values": {"magnetic_order": "antiferromagnetic", "kind_of_order_is_decided_in_this_method": true, "net_moment_μB_per_formula_unit": 0.0, "site_moments_μB": {"V3": [0.71, -0.71], "O1": [0.1, -0.1]}, "list_of_orders": [{"order": "the ground state's order (spins opposed in none of the V3–V3 pairs at 3.65 Å, all at 6.28 Å and half at 8.69 Å)", "energy_meV_per_magnetic_atom": -3.7}, {"order": "spins opposed in all of the V3–V3 pairs at 3.65 Å, all at 6.28 Å and none at 8.69 Å", "energy_meV_per_magnetic_atom": -3.0}, {"order": "spins opposed in all of the V3–V3 pairs at 3.65 Å, all at 6.28 Å and all at 8.69 Å", "energy_meV_per_magnetic_atom": -3.0}, {"order": "spins opposed in half of the V3–V3 pairs at 3.65 Å, half at 6.28 Å and none at 8.69 Å", "energy_meV_per_magnetic_atom": -1.5}, {"order": "parallel spins", "energy_meV_per_magnetic_atom": 0}]}, "structure": {"cell": {"a": 7.555, "b": 16.254, "c": 6.96, "beta": 119.86}, "sites": [["Sr", "4a", 0, 0.0483, 0], ["Sr", "4a", 0.0033, 0.3745, 0.5007], ["V", "4a", 0.0016, 0.4211, 0.0008], ["V", "4a", 0.0024, 0.1602, 0.5028], ["V", "4a", 0.22, 0.2448, 0.2195], ["O", "4a", 0.0023, 0.2126, 0.0093], ["O", "4a", 0.1161, 0.0988, 0.7289], ["O", "4a", 0.1435, 0.3601, 0.2379], ["O", "4a", 0.1646, 0.4821, 0.9722], ["O", "4a", 0.1702, 0.2236, 0.4726], ["O", "4a", 0.3343, 0.2746, 0.0279], ["O", "4a", 0.3381, 0.0193, 0.5319], ["O", "4a", 0.3618, 0.1388, 0.2616], ["O", "4a", 0.3885, 0.4025, 0.7794]], "relaxed_in": "r²SCAN+U (U = 1 eV on V)", "starting_structure": "a calculated one from the Materials Project"}, "ground_state": {"method": "r²SCAN+U", "program": "dft", "energy_above_hull_meV_per_atom": 0}, "notes_on_the_results": {"notes": ["By their coarse meshes of k-points, the list's energies can be several meV off.", "Spins are parallel out to 3.65 Å, and opposed in all of the V3–V3 pairs at 6.28 Å and in all at 6.96 Å. The spins form alternating (1 1 −1) layers, 5.8 Å apart. The pairs that O bridges at over 140° are V–O–V at 3.65 Å (143°), all parallel.", "This is the lowest state found from ten collinear starts. The list's distances and energies, per magnetic atom, are from rougher runs with fewer k-points, on the structure relaxed from parallel spins. With the full k-points, and relaxed only where that promised a gain, this state lies 3.7 meV per magnetic atom below parallel spins. Relaxing this order promised next to no gain, so its structure is the one to which the parallel start relaxed. The list leaves out further states, from −1.5 up. The atoms that count as magnetic here are 1/3 of the V.", "The electrons with a U may settle in several states, and this is the lowest that a search found in this cell."]}}